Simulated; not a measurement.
{"formula": "RbLuS2", "space_group": "R-3m", "property": "Bader charges", "method": {"name": "r²SCAN+rVV10, with Bader's analysis of the density", "program": "our DFT code", "known_error": "In our tests on over 100 crystals, our DFT code's and VASP's mean charges of an element differed by 0.01 e in the median, and by about 0.3 e at most, in perchlorates, where our DFT code's match a calculation with all the electrons."}, "notes": ["A Bader charge is not an oxidation state: in a salt it's usually smaller, and in an alloy it also counts how the atoms share the space.", "Our own script averages the atoms' charges, and gives any maximum of the density on a bond between two like atoms of a non-metal or metalloid to those atoms.", "The remaining notes are on the crystal's structure and ground state.", "The gap in r²SCAN+rVV10 is typically 20 to 30% too narrow, by our tests."], "structure": {"cell": {"a": 3.951, "c": 22.792}, "sites": [["Rb", "3a", 0, 0, 0], ["Lu", "3b", 0, 0, 0.5], ["S", "6c", 0, 0, 0.2302]], "relaxed_in": "r²SCAN+rVV10", "starting_structure": "a measured one from the Crystallography Open Database"}, "values": {"mean_charges_e": {"Rb": 0.79, "Lu": 2.0, "S": -1.4}, "mean_basin_volumes_Å3": {"Rb": 26.4, "Lu": 13.9, "S": 31.2}}, "ground_state": {"method": "r²SCAN+rVV10", "program": "our DFT code", "energy_above_hull_meV_per_atom": 0, "magnetic_order": "none"}, "run_times": {"this_property": ["Our DFT code, r²SCAN+rVV10 single point with Bader charges (4 atoms, 400 k-points): 8 s on 4 vCPUs (AMD EPYC)."]}}